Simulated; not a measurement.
{"material": "amorphous SiO₂/largely crystalline HfO₂ with an oxide layer of 75% Sc and 25% Sm", "family": "dipole layers between amorphous silica and largely crystalline hafnia", "design": {"dopant": "Sm", "codopant": "Sc", "share": 75}, "added_cations_1e14_per_cm2": {"Sc": 5.44, "Sm": 1.81}, "method": "Learned potentials made this structure. NEP89 quenched the two films, and PET-MAD relaxed them, and then, with every mass set to 25 u, melted the middle of the stack at 5000 K, held it at 3200 K for 4.5 ps, cooled it to 1400 K in 9 ps and then to 100 K, and relaxed it. r²SCAN in our DFT code at 500 eV (PAW, Γ point, dipole correction) then relaxed it for up to 12 steps, towards 0.12 eV/Å. Atoms tagged 0 stayed where the potentials put them, and those tagged 2 moved as one body. The undoped stacks' and crystalline oxides' values were calculated beforehand in our DFT code, with the same PAW files. A threshold shift is the vacuum step of a blank, which is the same stack with a layer of HfO₂, less this stack's. The learned potential is poor for open 4f shells, so it melted Y in place of Sm, and only the DFT relaxation tells the two apart. There Sm is trivalent, with its 4f electrons held in the core, so their levels are left out of the gap.", "check_against_measurements": "This method missed its check: for six elements, differences between mean shifts were 0.32 V off, where 0.25 was allowed and predicting no change gives 0.44. That supports a large change's direction, and not its size. The other quantities are unchecked. Measured with Sc alone, in other stacks: −0.05 V for a whole film of its oxide, with fixed charge taken out (Adachi et al., ECS Transactions 11(4), 157, 2007). No measured shift was compared for Sm.", "limits": "There is no silicon channel, gate metal or fixed charge, and the layer was put at the interface by hand. The potentials have no explicit long-range electrostatics. PET-MAD's energies favour large dipoles more than r²SCAN's do, so it probably exaggerates differences between layers. The slab's free faces can set its gap. The melt's height is fixed by an assumed volume for each oxide, which the added thickness mostly repeats.", "note": "This is one small glass. Its step scatters from glass to glass by 0.6 to 1.2 V, depending on the layer, so only the mean of many is a prediction. A state's shares are as our DFT code divides it among the atoms, and another division would give other shares.", "caution": "Some of these results are doubtful; see the notes after them.", "zero_of_the_shifts": "The blank only adds HfO₂ to HfO₂, which should shift nothing, yet its vacuum step lies 0.26 ± 0.05 V from that of the stack with no layer, for an unknown cause. So the zero of these shifts is unsure by about that much, and those from the blank were mostly more negative than the measured ones. This layer's mean shift is negative from the blank and positive from the stack with no layer, so the calculation doesn't show which way it moves a threshold.", "threshold_shift_of_all_cells_V": {"mean": -0.193, "standard_error": 0.064, "cells": 128, "mean_from_the_stack_with_no_layer": 0.072}, "r2SCAN": {"vacuum_step_hafnia_less_silica_eV": -2.186, "slab_gap_eV": 3.852, "highest_filled_state_shares": {"O": 0.95, "Si": 0.02, "Hf": 0.02, "Sc": 0.02, "Sm": 0.0}, "lowest_empty_state_shares": {"O": 0.36, "Si": 0.01, "Hf": 0.29, "Sc": 0.34, "Sm": 0.01}, "threshold_shift_V": 0.56, "largest_force_left_eV_per_angstrom": 0.103, "dopants": {"Sc": {"effective_coordination_number": 5.28, "oxygen_bond_angstrom": 2.104, "share_of_its_oxygens_on_Si": 0.29, "share_of_its_oxygens_on_Hf": 0.82}, "Sm": {"effective_coordination_number": 4.71, "oxygen_bond_angstrom": 2.285, "share_of_its_oxygens_on_Si": 0.7, "share_of_its_oxygens_on_Hf": 0.5}}, "Si_O_Si_bridges": 40, "oxygens_on_one_Si": 16, "O_O_bonds": 0}, "structure_from_the_learned_potentials": {"cell_angstrom": [10.5, 10.5, 29.0], "elements": "O Si O O O O O O O O O O O Si Si Si O O Si Si O O O O Si Si O Si Si O Si O Si O O O O Si O Si Si O O O Si O O O O O Si O O O O O O O Si O Si O Si O O Si Si Si Si O O O O Hf O O O Hf O O O Hf O O Hf O O Hf Hf O O Hf O O O O Hf O O O O Hf Hf O Hf O Hf Hf O Hf O O O Hf O O Hf O O Hf O O O Hf Hf O Hf O O O O Hf Hf O O Hf O O O O O Hf O O O O O Sc Sm Sc O Sm O O Sc O Sc O O Sc O O O Sc", "tags": "10011000111011110011001000001110011011000111110101101001111000011100110012112122211122112221111112212122222121121222112122112111221221122111222111111111111111111111", "positions_angstrom": [[9.259, 8.755, 10.006], [8.002, 7.991, 6.114], [7.133, 3.147, 7.485], [7.825, 6.557, 9.565], [1.318, 2.059, 14.852], [8.863, 3.274, 5.577], [6.727, 7.056, 5.727], [1.797, 2.548, 8.564], [10.447, 3.852, 10.209], [6.135, 4.513, 18.512], [8.394, 4.399, 11.964], [3.029, 1.208, 6.65], [0.401, 8.21, 16.437], [10.484, 7.415, 12.717], [10.449, 2.271, 13.931], [7.652, 3.002, 15.045], [7.755, 9.486, 5.452], [6.931, 1.698, 5.228], [6.954, 4.78, 12.598], [0.365, 4.59, 16.997], [6.109, 5.636, 7.86], [7.339, 0.576, 7.588], [3.54, 3.89, 10.488], [2.779, 5.827, 8.466], [5.842, 5.8, 6.273], [6.678, 1.872, 8.355], [9.803, 2.257, 8.033], [6.895, 0.259, 6.03], [4.708, 9.152, 9.596], [5.679, 1.757, 17.813], [4.432, 3.343, 11.767], [10.271, 7.116, 8.245], [10.006, 3.238, 6.714], [1.274, 8.248, 12.076], [5.866, 4.077, 11.676], [5.298, 10.439, 6.032], [6.868, 4.003, 14.053], [6.238, 0.975, 11.117], [10.113, 4.796, 7.16], [2.876, 5.554, 6.866], [8.895, 7.682, 8.904], [7.002, 1.854, 9.939], [0.213, 1.235, 10.32], [9.806, 5.448, 16.143], [9.998, 4.424, 11.676], [9.861, 0.803, 13.485], [8.03, 8.326, 7.699], [5.039, 5.906, 10.092], [1.516, 6.285, 6.281], [5.621, 10.154, 10.452], [2.817, 7.766, 11.69], [4.183, 9.732, 8.198], [7.432, 0.478, 12.13], [0.881, 2.665, 6.065], [4.234, 6.1, 6.142], [10.328, 6.024, 11.858], [0.333, 6.936, 14.236], [3.463, 8.704, 10.536], [3.486, 5.441, 9.941], [3.01, 3.944, 6.672], [10.464, 6.344, 6.821], [6.355, 4.455, 5.458], [4.367, 0.51, 7.236], [3.659, 3.654, 13.157], [3.741, 7.786, 13.04], [6.235, 6.523, 9.193], [2.219, 2.569, 6.984], [7.271, 3.165, 5.872], [0.327, 2.472, 9.336], [5.722, 8.033, 9.078], [9.401, 7.14, 5.815], [5.075, 1.674, 8.138], [6.073, 9.495, 14.544], [9.192, 10.112, 23.344], [0.664, 5.415, 18.432], [8.733, 4.504, 19.413], [5.692, 8.648, 21.95], [9.007, 0.509, 19.799], [2.192, 0.871, 21.764], [2.193, 3.397, 21.952], [7.443, 0.906, 23.72], [8.243, 3.079, 18.183], [4.928, 1.774, 11.689], [4.048, 1.604, 15.38], [7.441, 7.53, 22.24], [3.941, 6.156, 23.712], [8.848, 1.072, 17.863], [5.539, 7.552, 14.052], [2.193, 10.114, 23.345], [3.943, 8.964, 23.772], [9.19, 0.866, 21.761], [5.54, 5.996, 19.694], [3.854, 10.134, 19.367], [3.672, 9.728, 16.403], [7.385, 3.742, 16.466], [7.401, 7.097, 20.066], [9.153, 7.217, 15.666], [3.943, 0.906, 23.715], [2.193, 8.647, 21.953], [2.703, 2.242, 17.75], [5.693, 6.123, 21.759], [10.055, 9.845, 17.177], [3.942, 2.281, 22.245], [9.192, 3.392, 21.956], [5.692, 4.865, 23.341], [7.439, 3.716, 23.77], [3.941, 7.532, 22.242], [4.117, 8.648, 18.073], [7.441, 8.964, 23.767], [5.651, 0.672, 19.57], [4.098, 2.14, 20.049], [0.444, 3.713, 23.77], [7.495, 2.017, 19.973], [5.693, 10.115, 23.344], [9.194, 8.643, 21.952], [0.44, 6.154, 23.72], [9.328, 6.309, 19.469], [2.634, 7.309, 17.801], [9.196, 6.116, 21.759], [2.192, 6.312, 19.507], [2.187, 6.12, 21.762], [3.943, 3.715, 23.77], [3.704, 4.91, 19.372], [4.352, 3.306, 18.207], [0.442, 7.526, 22.246], [4.474, 4.16, 16.379], [5.486, 0.387, 16.0], [5.927, 9.741, 17.717], [0.443, 8.963, 23.772], [7.442, 6.157, 23.712], [7.089, 1.441, 15.074], [2.192, 4.864, 23.343], [7.441, 2.279, 22.246], [0.512, 7.266, 20.165], [4.449, 6.712, 15.466], [0.443, 2.278, 22.244], [5.692, 3.398, 21.95], [9.415, 9.22, 18.906], [3.968, 7.403, 20.063], [7.207, 9.927, 19.967], [5.695, 0.872, 21.763], [9.192, 4.863, 23.344], [0.44, 0.904, 23.716], [9.228, 2.912, 14.797], [8.624, 9.369, 15.786], [1.756, 4.727, 16.096], [9.267, 8.511, 12.947], [3.133, 3.43, 14.982], [2.116, 6.939, 15.641], [7.366, 8.494, 18.508], [10.141, 3.238, 17.444], [9.599, 10.296, 11.321], [0.328, 1.6, 20.086], [2.658, 6.281, 11.059], [2.176, 1.101, 19.476], [1.289, 0.095, 17.788], [8.052, 10.268, 14.031], [6.527, 6.327, 12.815], [7.141, 6.824, 15.358], [5.975, 5.547, 16.493], [0.214, 3.401, 12.769], [5.646, 7.167, 18.033], [8.615, 7.097, 17.718], [2.358, 0.9, 16.293]]}, "structure_after_r2SCAN": {"cell_angstrom": [10.5, 10.5, 29.0], "elements": "O Si O O O O O O O O O O O Si Si Si O O Si Si O O O O Si Si O Si Si O Si O Si O O O O Si O Si Si O O O Si O O O O O Si O O O O O O O Si O Si O Si O O Si Si Si Si O O O O Hf O O O Hf O O O Hf O O Hf O O Hf Hf O O Hf O O O O Hf O O O O Hf Hf O Hf O Hf Hf O Hf O O O Hf O O Hf O O Hf O O O Hf Hf O Hf O O O O Hf Hf O O Hf O O O O O Hf O O O O O Sc Sm Sc O Sm O O Sc O Sc O O Sc O O O Sc", "tags": "10011000111011110011001000001110011011000111110101101001111000011100110012112122211122112221111112212122222121121222112122112111221221122111222111111111111111111111", "positions_angstrom": [[9.27, 8.697, 10.051], [8.002, 7.991, 6.114], [7.133, 3.147, 7.485], [7.836, 6.545, 9.554], [1.439, 2.179, 14.674], [8.863, 3.274, 5.577], [6.727, 7.056, 5.727], [1.797, 2.548, 8.564], [10.471, 3.923, 10.064], [6.324, 4.652, 18.287], [8.484, 4.41, 11.869], [3.029, 1.208, 6.65], [0.585, 8.501, 15.934], [10.543, 7.403, 12.549], [10.572, 2.37, 13.775], [7.764, 3.119, 14.841], [7.755, 9.486, 5.452], [6.931, 1.698, 5.228], [7.025, 4.827, 12.408], [0.545, 4.79, 16.693], [6.109, 5.636, 7.86], [7.339, 0.576, 7.588], [3.6, 3.897, 10.391], [2.779, 5.827, 8.466], [5.842, 5.8, 6.273], [6.678, 1.872, 8.355], [9.803, 2.257, 8.033], [6.895, 0.259, 6.03], [4.76, 9.163, 9.575], [5.816, 1.876, 17.537], [4.535, 3.401, 11.652], [10.271, 7.116, 8.245], [10.006, 3.238, 6.714], [1.27, 8.331, 11.92], [5.994, 4.071, 11.46], [5.298, 10.439, 6.032], [6.91, 4.114, 13.896], [6.273, 0.995, 11.104], [10.113, 4.796, 7.16], [2.876, 5.554, 6.866], [8.895, 7.682, 8.904], [7.039, 1.853, 9.924], [0.319, 1.32, 10.328], [9.917, 5.607, 15.899], [10.065, 4.476, 11.53], [9.974, 0.866, 13.45], [8.03, 8.326, 7.699], [5.024, 5.992, 10.085], [1.516, 6.285, 6.281], [5.64, 10.17, 10.46], [2.828, 7.784, 11.65], [4.183, 9.732, 8.198], [7.484, 0.514, 12.093], [0.881, 2.665, 6.065], [4.234, 6.1, 6.142], [10.341, 6.088, 11.619], [0.518, 6.819, 13.975], [3.536, 8.686, 10.521], [3.496, 5.465, 9.919], [3.01, 3.944, 6.672], [10.464, 6.344, 6.821], [6.355, 4.455, 5.458], [4.367, 0.51, 7.236], [3.828, 3.852, 13.024], [3.658, 7.813, 13.068], [6.249, 6.54, 9.178], [2.219, 2.569, 6.984], [7.271, 3.165, 5.872], [0.344, 2.516, 9.295], [5.794, 8.071, 9.054], [9.401, 7.14, 5.815], [5.075, 1.674, 8.138], [6.193, 9.6, 14.343], [9.39, 10.268, 23.05], [0.855, 5.596, 18.135], [8.96, 4.682, 19.139], [5.889, 8.805, 21.657], [9.2, 0.638, 19.525], [2.39, 1.028, 21.47], [2.39, 3.553, 21.659], [7.64, 1.062, 23.426], [8.525, 3.237, 17.931], [4.98, 1.814, 11.677], [4.176, 1.734, 15.13], [7.639, 7.686, 21.947], [4.138, 6.313, 23.418], [9.101, 1.221, 17.593], [5.75, 7.64, 13.852], [2.39, 10.27, 23.052], [4.141, 9.12, 23.478], [9.388, 1.022, 21.467], [5.746, 6.169, 19.404], [4.03, 10.291, 19.114], [3.812, 9.833, 16.138], [7.567, 3.854, 16.27], [7.601, 7.27, 19.759], [9.368, 7.393, 15.309], [4.14, 1.062, 23.422], [2.39, 8.803, 21.66], [2.893, 2.398, 17.472], [5.89, 6.279, 21.465], [10.248, 10.018, 16.92], [4.14, 2.438, 21.951], [9.39, 3.548, 21.662], [5.89, 5.022, 23.047], [7.637, 3.872, 23.477], [4.138, 7.689, 21.949], [4.29, 8.781, 17.84], [7.639, 9.12, 23.474], [5.838, 0.803, 19.284], [4.295, 2.294, 19.781], [0.641, 3.869, 23.477], [7.712, 2.162, 19.682], [5.891, 10.271, 23.05], [9.391, 8.799, 21.659], [0.637, 6.31, 23.427], [9.533, 6.494, 19.172], [2.799, 7.479, 17.513], [9.393, 6.272, 21.466], [2.38, 6.466, 19.2], [2.384, 6.277, 21.468], [4.14, 3.872, 23.476], [3.891, 5.076, 19.113], [4.539, 3.462, 17.981], [0.639, 7.683, 21.952], [4.67, 4.299, 16.162], [5.584, 0.524, 15.776], [6.064, 9.882, 17.466], [0.64, 9.119, 23.478], [7.639, 6.313, 23.418], [7.214, 1.561, 14.892], [2.389, 5.021, 23.05], [7.638, 2.435, 21.952], [0.719, 7.433, 19.882], [4.737, 6.796, 15.26], [0.64, 2.434, 21.951], [5.89, 3.554, 21.656], [9.654, 9.357, 18.632], [4.159, 7.577, 19.767], [7.413, 10.067, 19.637], [5.892, 1.028, 21.47], [9.39, 5.02, 23.05], [0.638, 1.06, 23.422], [9.332, 3.06, 14.565], [8.629, 9.476, 15.76], [1.929, 4.913, 15.802], [9.322, 8.421, 13.076], [3.279, 3.587, 14.836], [2.403, 7.192, 15.221], [7.579, 8.651, 18.122], [10.386, 3.402, 17.15], [9.682, 10.352, 11.286], [0.515, 1.779, 19.808], [2.67, 6.279, 11.068], [2.364, 1.264, 19.192], [1.496, 0.225, 17.571], [8.126, 10.366, 13.985], [6.587, 6.379, 12.553], [7.336, 6.96, 15.051], [6.206, 5.648, 16.244], [0.345, 3.466, 12.585], [5.844, 7.308, 17.736], [8.846, 7.256, 17.419], [2.512, 1.015, 16.037]]}, "notes_on_the_results": {"known_limit": "Where our DFT code holds a lanthanide's 4f shell in the core, it uses pslibrary's PAW files with an added f projector. That projector was set by agreement with VASP, so a repeat in VASP isn't wholly independent. "}, "run_times": ["melt and quench of 2 cells with the learned potential PET-MAD, 64 runs (164 atoms): 2,531 to 5,647 s each on 4 vCPUs (AMD EPYC, Intel Xeon).", "r²SCAN relaxation in our DFT code, 128 runs (164 atoms): 131 to 772 s each on 16 vCPUs (AMD EPYC, Intel Xeon).", "HSE06 single point in our DFT code, 4 runs (164 atoms): 539 to 1,003 s each on 16 vCPUs (AMD EPYC, Intel Xeon)."]}